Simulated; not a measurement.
{"formula": "Ti4SnBiN2", "space_group": "P-6m2", "property": "relaxed structure and formation energy", "method": {"name": "r²SCAN", "program": "our DFT code", "known_error": "On compounds other than oxides and halides in our tests, it missed measured formation enthalpies by 0.06 eV per atom and volumes by 1.6% on average. Its competing phases and elements may have used any of our builds. Put on one zero, their energies agreed within 0.13 meV per atom in nine of ten, but about one magnetic run in fifty ended in another state."}, "notes": ["A learned potential took the relaxation's first steps, and DFT finished it. No distortion of lower symmetry was looked for, except any that an order of spins or orbitals brings, so the crystal may be unstable against one.", "The values with spin–orbit coupling rest on a further run, with no atom moved. All the others leave it out. In our tests on six compounds, our DFT code and VASP differed by 0.01 eV per atom on average in the coupling's effect on the formation energy.", "The hull is built from a list of measured and predicted phases of these elements, in the same method. Most of those were relaxed by a learned potential and then loosely by DFT, which in a few left the potential's cell as it was.", "In our tests the cohesive energies of 22 transition metals missed by 0.4 eV per atom on average, and a compound carries its elements' errors in proportion.", "Without spin–orbit coupling, which lowers free atoms of Tl, Pb, Bi and Po, the cohesive energy is too high.", "The states at the Fermi level are averaged over about 0.1 eV.", "A label such as Ti1 counts that element's sites, in the structure's order.", "Our list of phases has no other structure of this formula, so none was compared."], "values": {"formation_energy_eV_per_atom": -1.055, "energy_above_hull_meV_per_atom": 110, "cohesive_energy_eV_per_atom": 5.29, "band_gap_eV": 0.0, "states_at_fermi_level_per_eV_per_atom": 0.6, "unenhanced_sommerfeld_coefficient_mJ_per_K2_per_mol_of_atoms": 1.41, "density_g_per_cm3": 7.57, "volume_Å3_per_atom": 14.99, "magnetic_order": "none", "formation_energy_with_spin_orbit_eV_per_atom": -1.045, "band_gap_with_spin_orbit_eV": 0.0, "states_at_fermi_level_with_spin_orbit_per_eV_per_atom": 0.62, "dimensions_of_bonding": 3, "is_polar": false, "nearest_neighbours_Å": {"Ti–N": 2.11, "Ti–Sn": 2.96, "Ti–Bi": 2.98}, "neighbours": {"Ti1": "3 N at 2.11 Å, 9 Ti (3 at 2.72 and 6 at 3.24 Å) and 3 Bi at 2.98 Å", "Ti2": "3 N at 2.12 Å, 9 Ti (3 at 2.72 and 6 at 3.24 Å) and 3 Sn at 2.96 Å", "Sn": "6 Ti at 2.96 Å and 6 Sn at 3.24 Å [anticuboctahedron]", "Bi": "6 Ti at 2.98 Å and 6 Bi at 3.24 Å [anticuboctahedron]", "N": "6 Ti (3 at 2.11 and 3 at 2.12 Å) [NTi₆ octahedron, angles 80 to 100°]"}, "lowest_mixture_of_other_formulas": [{"formula": "Ti3SnN", "space_group": "Cmcm", "share_of_atoms": 0.515, "formation_energy_eV_per_atom": -1.076, "structure_is_from": "OQMD"}, {"formula": "Ti6N5", "space_group": "C2/m", "share_of_atoms": 0.324, "formation_energy_eV_per_atom": -1.854, "structure_is_from": "Alexandria"}, {"formula": "Bi", "share_of_atoms": 0.125}, {"formula": "Ti2Sn3", "space_group": "Cmce", "share_of_atoms": 0.037, "formation_energy_eV_per_atom": -0.303, "structure_is_from": "the Materials Project"}], "energy_above_that_mixture_meV_per_atom": 110}, "structure": {"cell": {"a": 3.239, "c": 13.201}, "sites": [["Ti", "2g", 0, 0, 0.3242], ["Ti", "2h", "1/3", "2/3", 0.1743], ["Sn", "1a", 0, 0, 0], ["Bi", "1d", "1/3", "2/3", 0.5], ["N", "2i", "2/3", "1/3", 0.2504]], "relaxed_in": "r²SCAN", "before_relaxation": {"source": "a calculated one from the Open Quantum Materials Database", "space_group": "P-6m2", "cell": {"a": 3.243, "c": 13.248}, "sites": [["Ti", "2g", 0, 0, 0.3233], ["Ti", "2h", "1/3", "2/3", 0.1733], ["Sn", "1a", 0, 0, 0], ["Bi", "1d", "1/3", "2/3", 0.5], ["N", "2i", "2/3", "1/3", 0.2495]]}}, "notes_on_the_results": {"notes": ["Through its 3 N, each Ti shares edges with 3 Ti, and corners with 9 Ti (Ti–N–Ti 99 to 179°). That count leaves out Sn and Bi.", "The formation energy is relative to ω-Ti (lower in r²SCAN than its usual form), grey Sn, rhombohedral Bi and N₂ molecules.", "No lower state came from starting with parallel or opposed spins."]}, "run_times": {"relaxation_and_ground_state": ["The learned potential PET-MAD, first guess at the structure, which DFT may not use (8 atoms): 11 s on 4 vCPUs (AMD EPYC).", "Our DFT code, r²SCAN single point, 11 runs (8 atoms): from 10 s (363 k-points, light settings) to 24 s (900 k-points) on 4 vCPUs (Intel Xeon), summing to 2.9 min.", "Our DFT code, r²SCAN single point, 2 runs (16 atoms, spin-polarised, light settings): 26 s (288 k-points) and 35 s (216 k-points) on 16 vCPUs (Intel Xeon).", "Our DFT code, r²SCAN relaxation (8 atoms, 432 k-points, 6 steps): 30 s on 4 vCPUs (Intel Xeon).", "Our DFT code, r²SCAN relaxation (8 atoms, 900 k-points, 5 steps): 10 s on 16 vCPUs (AMD EPYC).", "Our DFT code, r²SCAN single point with band energies (8 atoms, 432 k-points, bands at 150 k-points): 43 s on 4 vCPUs (Intel Xeon).", "Our DFT code, r²SCAN single point with density of states (8 atoms, 243 k-points, 1,944-point k-mesh for the density of states): 24 s on 4 vCPUs (Intel Xeon).", "Our DFT code, r²SCAN+SOC single point with density of states (8 atoms, 243 k-points, 1,944-point k-mesh for the density of states): 24 s on 16 vCPUs (Intel Xeon).", "Together these used 44 vCPU-minutes."]}}